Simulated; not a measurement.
{"formula": "ZnInGaSe4", "space_group": "I-4", "property": "phonon spectrum", "method": {"name": "harmonic phonons by finite displacements in r²SCAN+rVV10", "program": "The DFT code for the forces and phonopy 4.13 for the interpolation, with our own scripts for the force constants and sums", "known_error": "In our tests of r²SCAN on insulators without moments, the highest optical frequency at Γ, without any longitudinal shift, was typically 1.3% from the measured one (91 crystals) and the entropy at 298 K 1.2% (62), with nine in ten within about 6 and 4%, but one soft polar mode was 30% too low."}, "notes": ["The force constants are from frozen waves at 4 distinct wavevectors, on a superlattice that is at least 11 Å across.", "The LO–TO splitting is from Born charges and ε∞ found by perturbation theory with r²SCAN.", "The optical frequencies at Γ are without the shift of the longitudinal modes.", "The sums over the modes are given whether or not the crystal survives to each temperature, and leave out anharmonicity and thermal expansion.", "An instability between the calculated wavevectors could be missed, as could a weak one to a uniform strain.", "The Debye temperature is that of a Debye spectrum with the same mean frequency, and can lie far from the usual one, which rests on the sound waves.", "The dispersion's lines are in the reciprocal axes of the conventional cell, and run from Γ up to the wave that doubles the primitive cell. A point with * is interpolated, which is least sure for the lowest branches, and can make a real mode imaginary. At ζ = 0 the longitudinal modes have their shift for that direction.", "Wavevectors q are in the reciprocal axes of the conventional cell.", "The remaining notes are on the crystal's structure and ground state.", "The gap in r²SCAN+rVV10 is typically 20 to 30% too narrow, by our tests."], "structure": {"cell": {"a": 5.556, "c": 11.401}, "sites": [["Zn", "2a", 0, 0, 0], ["In", "2c", 0, 0.5, 0.25], ["Ga", "2b", 0, 0, 0.5], ["Se", "8g", 0.2193, 0.2733, 0.6261]], "relaxed_in": "r²SCAN+rVV10", "starting_structure": "a calculated one, made by putting other elements into a structure from the Materials Project or the Crystallography Open Database and relaxing it with the learned potential PET-OMat"}, "values": {"has_imaginary_modes": false, "highest_frequency_cm-1": 270, "optical_frequencies_at_gamma_cm-1": [72, 72, 88, 97, 97, 107, 142, 184, 189, 189, 200, 209, 213, 214, 214, 234, 234, 252], "highest_longitudinal_frequency_at_gamma_cm-1": 270, "frequencies_at_zone_boundary_cm-1": {"q = (1/2, 1/2, 0)": [39, 51, 52, 59, 62, 71, 84, 102, 115, 162, 182, 184, 189, 197, 209, 214, 215, 223, 234, 243, 255], "q = (1/2, 0, 1/2)": [46, 58, 69, 73, 83, 87, 92, 99, 102, 144, 158, 182, 193, 202, 205, 210, 223, 226, 239, 246, 253], "q = (0, 0, 1)": [51, 51, 60, 60, 75, 84, 88, 90, 90, 142, 182, 190, 190, 196, 211, 215, 215, 224, 240, 240, 270]}, "dispersion_cm-1": {"(ζ, 0, 0)": {"ζ = 0": [0, 0, 0, 72, 73, 88, 97, 98, 107, 142, 184, 189, 197, 200, 209, 213, 214, 221, 234, 252, 257], "ζ = 1/4*": [33, 38, 48, 72, 80, 85, 91, 96, 106, 141, 172, 187, 196, 204, 205, 210, 219, 224, 237, 247, 256], "ζ = 1/2*": [51, 57, 58, 75, 88, 89, 90, 97, 102, 144, 159, 180, 194, 201, 205, 212, 223, 226, 240, 245, 252], "ζ = 3/4*": [53, 58, 62, 69, 77, 83, 88, 95, 99, 143, 172, 180, 192, 202, 208, 214, 220, 225, 240, 246, 259], "ζ = 1": [51, 51, 60, 60, 75, 84, 88, 90, 90, 142, 182, 190, 190, 196, 211, 215, 215, 224, 240, 240, 270]}, "(ζ, ζ, 0)": {"ζ = 0": [0, 0, 0, 72, 73, 88, 97, 98, 107, 142, 184, 189, 197, 200, 209, 213, 214, 221, 234, 252, 257], "ζ = 1/8*": [19, 27, 40, 71, 77, 86, 93, 96, 107, 142, 177, 189, 197, 201, 208, 211, 215, 224, 234, 249, 256], "ζ = 1/4*": [34, 51, 63, 66, 75, 83, 90, 92, 108, 145, 173, 186, 196, 203, 207, 210, 217, 225, 236, 246, 254], "ζ = 3/8*": [40, 57, 59, 63, 66, 72, 82, 100, 112, 155, 177, 185, 194, 199, 208, 211, 219, 223, 236, 243, 254], "ζ = 1/2": [39, 51, 52, 59, 62, 71, 84, 102, 115, 162, 182, 184, 189, 197, 209, 214, 215, 223, 234, 243, 255]}, "(0, 0, ζ)": {"ζ = 0": [0, 0, 0, 72, 72, 89, 97, 97, 115, 142, 184, 189, 189, 200, 210, 214, 214, 224, 234, 234, 270], "ζ = 1/4*": [17, 17, 26, 72, 72, 87, 96, 96, 112, 143, 185, 189, 189, 196, 213, 215, 215, 224, 234, 234, 270], "ζ = 1/2*": [32, 32, 50, 69, 69, 83, 93, 93, 105, 143, 186, 189, 189, 191, 215, 215, 215, 223, 237, 237, 270], "ζ = 3/4*": [45, 45, 64, 64, 69, 80, 91, 91, 96, 143, 183, 190, 190, 194, 213, 215, 215, 224, 239, 239, 270], "ζ = 1": [51, 51, 60, 60, 75, 84, 88, 90, 90, 142, 182, 190, 190, 196, 211, 215, 215, 224, 240, 240, 270]}}, "density_of_states": {"bin_width_cm-1": 20, "percent_of_modes": [0, 2, 9, 14, 13, 5, 0, 5, 5, 10, 16, 11, 9, 1]}, "mean_frequency_cm-1": 151, "mean_frequency_by_element_cm-1": {"Zn": 143, "In": 127, "Ga": 177, "Se": 152}, "debye_temperature_of_the_mean_frequency_K": 289, "widest_gap_cm-1": 17, "branch_groups": [{"branches": 9, "range_cm-1": [0, 124], "kinetic_energy_percent": {"Se": 52, "In": 20, "Zn": 15, "Ga": 13}}, {"branches": 9, "range_cm-1": [141, 226], "kinetic_energy_percent": {"Se": 67, "Zn": 18, "In": 13}}, {"branches": 3, "range_cm-1": [234, 270], "kinetic_energy_percent": {"Ga": 55, "Se": 41}}], "zero_point_energy_meV_per_atom": 28.0, "vibrational_free_energy_meV_per_atom": {"50 K": 27, "100 K": 22, "200 K": 0, "298 K": -34, "600 K": -179, "1000 K": -432}, "vibrational_entropy_J_per_K_mol_atoms": {"50 K": 5.3, "100 K": 14.1, "200 K": 27.9, "298 K": 37.1, "600 K": 54.1, "1000 K": 66.7}, "isochoric_heat_capacity_J_per_K_mol_atoms": {"50 K": 8.8, "100 K": 16.8, "200 K": 22.3, "298 K": 23.7, "600 K": 24.6, "1000 K": 24.8}, "isochoric_specific_heat_at_298_K_J_per_g_K": 0.293, "mean_on_site_force_constant_N_per_m": {"Zn": 94, "In": 147, "Ga": 156, "Se": 129}, "rms_displacement_along_one_axis_at_298_K_Å": {"Zn": 0.117, "In": 0.109, "Ga": 0.103, "Se": 0.103}, "rms_displacement_along_one_axis_at_0_K_Å": {"Zn": 0.049, "In": 0.041, "Ga": 0.044, "Se": 0.043}, "rms_displacement_by_axis_at_298_K_Å": {"Zn": {"c": 0.122, "perpendicular to c": 0.114}, "In": {"c": 0.101, "perpendicular to c": 0.113}, "Ga": {"c": 0.105, "perpendicular to c": 0.102}, "Se": {"c": 0.105, "perpendicular to c": 0.102}}}, "ground_state": {"method": "r²SCAN+rVV10", "program": "dft", "energy_above_hull_meV_per_atom": 3, "magnetic_order": "none"}, "notes_on_the_results": {"notes": ["The zone's boundary is listed only where a wave doubles the cell. The softest mode there has 46% of its kinetic energy on Se, 35% on In and 10% on Zn. In moves furthest."]}, "run_times": {"this_property": ["r²SCAN+rVV10 single point, 13 runs (7 atoms, 128 k-points): 13 to 22 s each on 4 vCPUs (AMD EPYC), summing to 4.3 min.", "r²SCAN+rVV10 single point, 38 runs (14 atoms, 64 k-points): 11 to 19 s each on 16 vCPUs (AMD EPYC), summing to 9.2 min.", "r²SCAN DFPT permittivity and Born charges with their ground state (7 atoms, 75 k-points, 6×6×6 k-mesh for the density and further k-points of its own for the field's response): 24 s on 16 vCPUs (AMD EPYC).", "phonopy, phonon spectrum and thermal properties from given force constants (7 atoms): 3 s on 4 vCPUs (AMD EPYC).", "phonopy, phonon density of states from given force constants (7 atoms): 2 s on 4 vCPUs (AMD EPYC).", "phonopy, phonon dispersion from given force constants (7 atoms): 1 s on 4 vCPUs (AMD EPYC).", "Together these used 2.8 vCPU-hours."]}}